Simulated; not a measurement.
{"formula": "AgMnTe2", "space_group": "P2_1/m", "property": "Bader charges", "method": {"name": "r²SCAN+rVV10, with Bader's analysis of the density", "program": "our DFT code", "known_error": "In our tests on over 100 crystals, our DFT code's and VASP's mean charges of an element differed by 0.01 e in the median, and by about 0.3 e at most, in perchlorates, where our DFT code's match a calculation with all the electrons."}, "notes": ["Sites are numbered by element in the order of the structure's list, and are given only where an element's atoms differ by 0.05 e or more.", "A Bader charge is not an oxidation state: in a salt it's usually smaller, and in an alloy it also counts how the atoms share the space.", "Our own script averages the atoms' charges, and gives any maximum of the density on a bond between two like atoms of a non-metal or metalloid to those atoms.", "Electrons between the atoms, as in an electride, count as an atom's unless the density has a maximum there.", "The values leave out spin–orbit coupling.", "The remaining notes are on the crystal's structure and ground state.", "r²SCAN+rVV10 can give a metal moments that are too large, or that the real one lacks, and can choose the wrong order."], "caution": "The crystal's structure or ground state is in some doubt; see the notes after the results.", "structure": {"cell": {"a": 7.028, "b": 4.182, "c": 7.347, "beta": 105.38}, "sites": [["Ag", "2e", 0.1364, 0.25, 0.0832], ["Mn", "2e", 0.2822, 0.25, 0.5044], ["Te", "2e", 0.5344, 0.25, 0.2653], ["Te", "2e", 0.9814, 0.25, 0.6966]], "relaxed_in": "r²SCAN+rVV10", "starting_structure": "a calculated one from the Alexandria database"}, "values": {"mean_charges_e": {"Ag": 0.11, "Mn": 0.96, "Te": -0.54}, "charges_of_unlike_sites_e": {"Te1": -0.59, "Te2": -0.49}, "mean_basin_volumes_Å3": {"Ag": 21.7, "Mn": 13.1, "Te": 34.6}}, "ground_state": {"method": "r²SCAN+rVV10", "program": "our DFT code", "energy_above_hull_meV_per_atom": 49, "magnetic_order": "ferromagnetic", "kind_of_order_is_decided_in_this_method": false}, "notes_on_the_results": {"notes": ["The remaining notes are on the crystal's structure and ground state.", "The magnetic order is undecided, since the lowest states are too close to rank with confidence."]}, "run_times": {"this_property": ["Our DFT code, r²SCAN+rVV10 single point with Bader charges (8 atoms, 448 k-points, spin-polarised): 47 s on 16 vCPUs (AMD EPYC)."]}}